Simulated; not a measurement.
{"formula": "BaPd(IO3)4", "space_group": "P1", "property": "relaxed structure and ground state", "method": {"name": "MS2", "program": "VASP 6.6.1", "in_general": "The crystal is relaxed with density functional theory in VASP, a plane-wave PAW code, using MS2, a meta-GGA functional, with spin. DFT starts from a learned potential's guess (PET-MAD or PET-OMat) where that lies near the starting structure, and from the starting structure too where the guess goes far. A few collinear magnetic orders are tried wherever a moment survives, and the relaxation keeps the starting symmetry unless such an order lowers it. All this is at 0 K, for perfectly ordered crystals, without zero-point energy, spin–orbit coupling, a Hubbard U or long-range dispersion forces. VASP gives the energies, forces and stresses, and our own optimiser moves the atoms and the cell, with the stress corrected for the finite cutoff. In our tests, runs on one structure settled in states up to 0.17 eV per atom apart, and volumes were up to 8% too small."}, "structure": {"cell": {"a": 5.853, "b": 7.36, "c": 8.021, "alpha": 105.23, "beta": 93.96, "gamma": 112.96}, "sites": [["Ba", "1a", 0.0025, 0.0009, -0.0042], ["Pd", "1a", 0.2205, 0.9974, 0.4752], ["I", "1a", 0.3009, 0.6912, 0.6888], ["I", "1a", 0.3068, 0.6441, 0.173], ["I", "1a", 0.6129, 0.345, 0.8468], ["I", "1a", 0.6813, 0.3083, 0.341], ["O", "1a", 0.0323, 0.3956, 0.0949], ["O", "1a", 0.0791, 0.7801, 0.5948], ["O", "1a", 0.1106, 0.7902, 0.2344], ["O", "1a", 0.1684, 0.6945, 0.8884], ["O", "1a", 0.2914, 0.2088, 0.7092], ["O", "1a", 0.3396, 0.2138, 0.352], ["O", "1a", 0.4204, 0.646, 0.3891], ["O", "1a", 0.4857, 0.3163, 0.0452], ["O", "1a", 0.5751, 0.9394, 0.7736], ["O", "1a", 0.6308, 0.6021, 0.8723], ["O", "1a", 0.6866, 0.0639, 0.2261], ["O", "1a", 0.8067, 0.3378, 0.5649]], "relaxed_in": "MS2", "starting_structure": "a measured one from the Crystallography Open Database", "before_relaxation": {"space_group": "P1", "cell": {"a": 5.753, "b": 7.33, "c": 8.119, "alpha": 105.49, "beta": 94.39, "gamma": 112.42}, "sites": [["Ba", "1a", 0, 0, 0], ["Pd", "1a", 0.2128, 0.9973, 0.4757], ["I", "1a", 0.2985, 0.6913, 0.6889], ["I", "1a", 0.3077, 0.6441, 0.1756], ["I", "1a", 0.6072, 0.3428, 0.8489], ["I", "1a", 0.6821, 0.307, 0.3455], ["O", "1a", 0.0314, 0.3975, 0.0949], ["O", "1a", 0.0744, 0.7745, 0.5884], ["O", "1a", 0.1074, 0.7906, 0.2329], ["O", "1a", 0.1694, 0.6942, 0.8845], ["O", "1a", 0.2884, 0.212, 0.7066], ["O", "1a", 0.3424, 0.2166, 0.3568], ["O", "1a", 0.4244, 0.6466, 0.3865], ["O", "1a", 0.4844, 0.3097, 0.0453], ["O", "1a", 0.5784, 0.938, 0.7711], ["O", "1a", 0.6264, 0.6029, 0.8772], ["O", "1a", 0.6944, 0.0628, 0.227], ["O", "1a", 0.8134, 0.3406, 0.5641]]}}, "values": {"volume_Å3_per_atom": 16.73, "density_g_per_cm3": 5.2, "formation_energy_eV_per_atom": -0.766, "band_gap_eV": 2.45, "least_direct_gap_eV": 2.49, "magnetic_order": "none"}, "measured": ["Measured at an unlisted temperature: a = 5.753 Å, b = 7.330 Å, c = 8.119 Å, α = 105.49°, β = 94.39° and γ = 112.42° (Sun et al., Inorganic Chemistry, 2010; COD 4316840). The relaxed volume is 0.8% larger. In the measured cell, the relaxed fractional coordinates put every atom within 0.06 Å of its measured place."], "notes_on_the_results": {"notes": ["Relaxed BaPd(IO₃)₄: space group P1, 18 atoms in the primitive cell, 16.73 Å³ per atom, 5.20 g/cm³", "Neighbours: Ba has 10 O at 2.73 to 3.35 Å. Pd has 4 O (1 at 1.99, 1 at 2.00 and 2 at 2.01 Å) [PdO₄ square, angles 86 to 94°]. I1, I2, I3 and I4 have 3 O at 1.81 to 1.87 Å [IO₃ trigonal pyramid]. O1, O4, O8, O9, O10 and O11 have 1 I at 1.81 to 1.83 Å and 1 Ba at 2.73 to 2.79 Å. O2, O5 and O6 have 1 I at 1.85 to 1.86 Å, 1 Pd at 1.99 to 2.01 Å (I–O–Pd 114 to 121°) and 1 Ba at 2.99 to 3.35 Å. O3 has 1 I at 1.87 Å, 1 Pd at 2.00 Å (I–O–Pd 116°) and 1 Ba at 2.94 Å. O7 and O12 have 1 I at 1.81 to 1.82 Å. The shortest Ba–Pd distance is 3.98 Å.", "Formation energy: −0.766 eV per atom, from bcc Ba (space group Im-3m), fcc Pd (space group Fm-3m, ferromagnetic in MS2, unlike the real metal), solid I₂ (space group Cmce) and O₂ molecules.", "Magnetism: no moments survive from a start with parallel spins.", "Band gap (MS2): 2.45 eV, indirect, from the zone-boundary point k = (0, 0, 0.5) to a point near k = (0.14, 0.33, −0.33). The least direct gap is 2.49 eV, at the zone-boundary point k = (0.5, 0, −0.5). Here k is in the reciprocal axes of the conventional cell."]}, "run_times": {"this_calculation": ["VASP, MS2 single point (18 atoms, 24 k-points, spin-polarised, light settings): 10 min on 4 vCPUs (AMD EPYC).", "VASP, MS2 single point (18 atoms, 80 k-points): 7.7 min on 16 vCPUs (AMD EPYC).", "The learned potential PET-OMat, finite-difference Hessian to precondition DFT's relaxation (18 atoms): 15 s on 4 vCPUs (AMD EPYC).", "VASP, MS2 relaxation (18 atoms, 24 k-points, 4 steps): 7.1 min on 16 vCPUs (AMD EPYC).", "VASP, MS2 single point with band energies (18 atoms, 36 k-points, bands at 230 k-points): 22 min on 16 vCPUs (AMD EPYC).", "Together these used 10 vCPU-hours."]}}